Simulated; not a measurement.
{"material": "monolayer SnO on ZrN(100)", "family": "contacts to monolayer semiconductors", "design": {"channel": "SnO", "contact": "ZrN", "face": null}, "system": "monolayer SnO on ZrN(100)", "channel": "SnO", "contact": "ZrN", "contact_structure": "rock salt", "contact_face": "(100)", "method": "One unstrained sheet on a slab of the contact, relaxed in r²SCAN+rVV10 by our DFT code, with 0.1 eV of Gaussian smearing, from a structure that the learned potential PET-MAD had chosen and relaxed. The free sheet's HSE06 band edges, with spin–orbit shifts from r²SCAN in VASP, are placed by the electrostatic potential at the sheet's innermost atoms. The values are the cells' weighted mean.", "check_against_measurements": {"summary": "Against published spectra of 18 monolayers on clean conductors (such as those of Bruix et al.), hole barriers were 0.20 eV off (root mean square, and 0.64 at worst), and the change from one channel to another 0.13 eV off, while three monolayer transistors' electron barriers (Xing et al. and Liu et al.) were 0.16 to 0.63 eV under the calculated ones. The change from one contact to another is much less sure: in those spectra it was 0.23 eV off, no better than predicting no change (0.20), and in devices, mostly of thicker flakes that were calculated as one sheet, it was 0.34 eV off against 0.42, a gain that rests on one laboratory's series, with only 5 of 14 large calculated changes measured at half their size or more. One more measured contact gave no result, as its relaxation didn't settle. A later comparison, with one spectrum each of MoSSe, WSSe, PtTe₂, phosphorene, arsenene and PbI₂ (such as that of Sakano et al.), was worse: their hole barriers were 0.38 eV off (0.73 for phosphorene), and a change of channel 0.41 eV, against 0.73 for predicting none. Beyond those, only the dichalcogenides of Mo and W, PtSe₂, InSe and GaSe were compared. The other properties, the metallic compounds and most of the other contacts weren't.", "properties": {"electron barrier": {"bar": "missed, with an error of 0.23 eV in a change of contact in spectra, against 0.20 for predicting no change, though it met the bar in devices and, over all the spectra, for a change of channel", "least_change_taken_as_resolved": "0.45 eV"}, "hole barrier": {"bar": "missed, with an error of 0.23 eV in a change of contact in spectra, against 0.20 for predicting no change, though it met the bar in devices and, over all the spectra, for a change of channel", "least_change_taken_as_resolved": "0.45 eV"}}, "failed": {"a barrier's change between two contacts, against spectra": "an error in a change of 0.23 eV, against a bar of 0.40 and 0.20 for predicting no change, though it beat that against devices"}}, "limits": "This is an ideal, clean and static contact to an undoped sheet, unlike a metal that is evaporated straight onto one. The free sheet's edges are moved rigidly, which leaves out the contact's screening of the gap and the mixing of their states. Barriers read from transistors can be far lower. Only pure Fe, Co and Ni have spin, and no charge density wave is looked for, though a contact's free top layer can relax into one. The sheet can shift one thin slab's work function by up to about 0.3 eV.", "caution": "Some of these results are doubtful; see the notes after them.", "definitions": "The electron barrier is the sheet's conduction edge less the Fermi level, and the hole barrier the Fermi level less its valence edge. The spacing is between the two facing planes of atoms. The work of separation parts the two without letting either relax.", "free_sheet": {"structure": "litharge type", "lattice_A": [3.755, 3.755], "ionisation_energy_eV": 6.131, "electron_affinity_eV": 2.143}, "values": {"electron_barrier_eV": 1.052, "hole_barrier_eV": 2.936, "work_function_of_slab_underside_eV": 2.281, "vacuum_level_change_on_adding_sheet_eV": 0.981, "rigid_work_of_separation_J_per_m2": 0.799, "spacing_between_outer_planes_A": 3.036}, "cells": [{"contact_thickness": "4 planes", "contact_strains": [0.0377, 0.0377], "area_A2": 56.4, "weight": 0.5, "values": {"electron_barrier_eV": 1.055, "hole_barrier_eV": 2.934, "work_function_of_slab_underside_eV": 2.228, "vacuum_level_change_on_adding_sheet_eV": 1.036, "rigid_work_of_separation_J_per_m2": 0.786, "spacing_between_outer_planes_A": 3.061}, "largest_force_eV_per_A": 0.028, "structure_from_learned_potential": {"cell_A": [[7.51, 0.0, 0.0], [0.0, 7.51, 0.0], [0.0, 0.0, 26.552]], "symbols": ["Sn", "Sn", "O", "O", "Sn", "Sn", "O", "O", "Sn", "Sn", "O", "O", "Sn", "Sn", "O", "O", "Zr", "Zr", "Zr", "Zr", "Zr", "N", "N", "N", "N", "N", "Zr", "Zr", "Zr", "Zr", "Zr", "N", "N", "N", "N", "N", "Zr", "Zr", "Zr", "Zr", "Zr", "N", "N", "N", "N", "N", "Zr", "Zr", "Zr", "Zr", "Zr", "N", "N", "N", "N", "N"], "positions_A": [[4.474, 2.234, 19.499], [6.334, 4.027, 17.153], [4.457, 4.102, 18.266], [6.364, 2.206, 18.353], [4.475, 5.99, 19.443], [6.44, 7.849, 17.155], [4.493, 7.878, 18.266], [6.364, 5.971, 18.266], [8.231, 2.237, 19.552], [10.026, 4.131, 17.151], [8.199, 4.101, 18.345], [10.096, 2.269, 18.35], [8.231, 5.987, 19.499], [10.126, 7.951, 17.152], [8.261, 7.878, 18.355], [10.098, 6.007, 18.264], [6.013, 3.069, 13.766], [2.997, 1.437, 13.763], [-0.064, 0.006, 13.764], [4.509, 6.008, 13.713], [1.568, 4.498, 13.764], [2.257, 6.726, 13.813], [6.76, 5.289, 13.814], [3.788, 3.757, 13.814], [0.754, 2.253, 13.828], [5.228, 0.751, 13.813], [0.751, 2.253, 11.547], [5.257, 0.751, 11.547], [2.253, 6.759, 11.547], [6.759, 5.257, 11.547], [3.755, 3.755, 11.547], [4.506, 6.008, 11.64], [1.502, 4.506, 11.64], [6.008, 3.004, 11.64], [3.004, 1.502, 11.64], [0.0, 7.51, 11.64], [3.004, 1.502, 9.331], [0.0, 7.51, 9.331], [4.506, 6.008, 9.331], [1.502, 4.506, 9.331], [6.008, 3.004, 9.331], [6.759, 5.257, 9.259], [3.755, 3.755, 9.259], [0.751, 2.253, 9.259], [5.257, 0.751, 9.259], [2.253, 6.759, 9.259], [5.257, 0.751, 7.157], [2.253, 6.759, 7.157], [6.759, 5.257, 7.157], [3.755, 3.755, 7.157], [0.751, 2.253, 7.157], [1.502, 4.506, 7.0], [6.008, 3.004, 7.0], [3.004, 1.502, 7.0], [0.0, 7.51, 7.0], [4.506, 6.008, 7.0]]}, "structure_after_dft": {"cell_A": [[7.51, 0.0, 0.0], [0.0, 7.51, 0.0], [0.0, 0.0, 26.552]], "symbols": ["Sn", "Sn", "O", "O", "Sn", "Sn", "O", "O", "Sn", "Sn", "O", "O", "Sn", "Sn", "O", "O", "Zr", "Zr", "Zr", "Zr", "Zr", "N", "N", "N", "N", "N", "Zr", "Zr", "Zr", "Zr", "Zr", "N", "N", "N", "N", "N", "Zr", "Zr", "Zr", "Zr", "Zr", "N", "N", "N", "N", "N", "Zr", "Zr", "Zr", "Zr", "Zr", "N", "N", "N", "N", "N"], "positions_A": [[4.474, 2.233, 19.28], [6.332, 4.07, 16.932], [4.432, 4.1, 18.065], [6.357, 2.224, 18.129], [4.473, 5.987, 19.239], [6.392, 7.844, 16.931], [4.516, 7.876, 18.076], [6.363, 5.944, 18.073], [8.228, 2.234, 19.31], [10.066, 4.127, 16.93], [8.218, 4.104, 18.123], [10.099, 2.244, 18.13], [8.23, 5.986, 19.28], [10.124, 7.905, 16.929], [8.238, 7.871, 18.137], [10.095, 6.028, 18.068], [6.012, 3.036, 13.879], [2.999, 1.466, 13.879], [-0.033, 0.004, 13.879], [4.506, 6.01, 13.848], [1.537, 4.5, 13.879], [2.243, 6.732, 13.859], [6.772, 5.283, 13.862], [3.783, 3.745, 13.862], [0.75, 2.255, 13.891], [5.232, 0.765, 13.859], [0.751, 2.253, 11.643], [5.257, 0.751, 11.643], [2.253, 6.759, 11.643], [6.759, 5.257, 11.643], [3.755, 3.755, 11.643], [4.506, 6.008, 11.745], [1.502, 4.506, 11.745], [6.008, 3.004, 11.745], [3.004, 1.502, 11.745], [0.0, 7.51, 11.745], [3.004, 1.502, 9.444], [0.0, 7.51, 9.444], [4.506, 6.008, 9.444], [1.502, 4.506, 9.444], [6.008, 3.004, 9.444], [6.759, 5.257, 9.352], [3.755, 3.755, 9.352], [0.751, 2.253, 9.352], [5.257, 0.751, 9.352], [2.253, 6.759, 9.352], [5.257, 0.751, 7.27], [2.253, 6.759, 7.27], [6.759, 5.257, 7.27], [3.755, 3.755, 7.27], [0.751, 2.253, 7.27], [1.502, 4.506, 7.141], [6.008, 3.004, 7.141], [3.004, 1.502, 7.141], [0.0, 7.51, 7.141], [4.506, 6.008, 7.141]]}}, {"contact_thickness": "5 planes", "contact_strains": [0.0377, 0.0377], "area_A2": 56.4, "weight": 0.5, "values": {"electron_barrier_eV": 1.05, "hole_barrier_eV": 2.938, "work_function_of_slab_underside_eV": 2.333, "vacuum_level_change_on_adding_sheet_eV": 0.926, "rigid_work_of_separation_J_per_m2": 0.812, "spacing_between_outer_planes_A": 3.012}, "largest_force_eV_per_A": 0.008, "structure_from_learned_potential": {"cell_A": [[7.51, 0.0, 0.0], [0.0, 7.51, 0.0], [0.0, 0.0, 28.829]], "symbols": ["Sn", "Sn", "O", "O", "Sn", "Sn", "O", "O", "Sn", "Sn", "O", "O", "Sn", "Sn", "O", "O", "Zr", "Zr", "Zr", "Zr", "Zr", "N", "N", "N", "N", "N", "Zr", "Zr", "Zr", "Zr", "Zr", "N", "N", "N", "N", "N", "Zr", "Zr", "Zr", "Zr", "Zr", "N", "N", "N", "N", "N", "Zr", "Zr", "Zr", "Zr", "Zr", "N", "N", "N", "N", "N", "Zr", "Zr", "Zr", "Zr", "Zr", "N", "N", "N", "N", "N"], "positions_A": [[7.477, 7.471, 21.719], [9.441, 9.332, 19.431], [7.495, 9.362, 20.546], [9.364, 7.453, 20.54], [7.477, 11.23, 21.776], [9.335, 13.02, 19.427], [7.458, 13.095, 20.538], [9.364, 11.199, 20.626], [11.23, 7.47, 21.775], [13.128, 9.436, 19.431], [11.261, 9.362, 20.632], [13.098, 7.491, 20.542], [11.23, 11.231, 21.829], [13.026, 13.125, 19.428], [11.197, 13.094, 20.621], [13.097, 11.264, 20.631], [6.002, 2.936, 16.039], [2.937, 1.506, 16.041], [0.002, 0.001, 15.987], [4.575, 6.0, 16.04], [1.506, 4.574, 16.043], [2.254, 6.789, 16.097], [6.793, 5.258, 16.096], [3.759, 3.754, 16.108], [0.723, 2.255, 16.096], [5.259, 0.717, 16.096], [0.751, 2.253, 13.832], [5.257, 0.751, 13.832], [2.253, 6.759, 13.832], [6.759, 5.257, 13.832], [3.755, 3.755, 13.832], [4.506, 6.008, 13.894], [1.502, 4.506, 13.894], [6.008, 3.004, 13.894], [3.004, 1.502, 13.894], [0.0, 7.51, 13.894], [3.004, 1.502, 11.58], [0.0, 7.51, 11.58], [4.506, 6.008, 11.58], [1.502, 4.506, 11.58], [6.008, 3.004, 11.58], [6.759, 5.257, 11.576], [3.755, 3.755, 11.576], [0.751, 2.253, 11.576], [5.257, 0.751, 11.576], [2.253, 6.759, 11.576], [5.257, 0.751, 9.328], [2.253, 6.759, 9.328], [6.759, 5.257, 9.328], [3.755, 3.755, 9.328], [0.751, 2.253, 9.328], [1.502, 4.506, 9.29], [6.008, 3.004, 9.29], [3.004, 1.502, 9.29], [0.0, 7.51, 9.29], [4.506, 6.008, 9.29], [0.0, 0.0, 7.165], [4.506, 6.008, 7.165], [1.502, 4.506, 7.165], [6.008, 3.004, 7.165], [3.004, 1.502, 7.165], [3.755, 3.755, 7.0], [0.751, 2.253, 7.0], [5.257, 0.751, 7.0], [2.253, 6.759, 7.0], [6.759, 5.257, 7.0]]}, "structure_after_dft": {"cell_A": [[7.51, 0.0, 0.0], [0.0, 7.51, 0.0], [0.0, 0.0, 28.829]], "symbols": ["Sn", "Sn", "O", "O", "Sn", "Sn", "O", "O", "Sn", "Sn", "O", "O", "Sn", "Sn", "O", "O", "Zr", "Zr", "Zr", "Zr", "Zr", "N", "N", "N", "N", "N", "Zr", "Zr", "Zr", "Zr", "Zr", "N", "N", "N", "N", "N", "Zr", "Zr", "Zr", "Zr", "Zr", "N", "N", "N", "N", "N", "Zr", "Zr", "Zr", "Zr", "Zr", "N", "N", "N", "N", "N", "Zr", "Zr", "Zr", "Zr", "Zr", "N", "N", "N", "N", "N"], "positions_A": [[7.483, 7.476, 21.453], [9.413, 9.346, 19.162], [7.534, 9.368, 20.295], [9.373, 7.426, 20.286], [7.482, 11.233, 21.509], [9.353, 13.057, 19.162], [7.434, 13.098, 20.281], [9.369, 11.227, 20.372], [11.238, 7.476, 21.509], [13.124, 9.407, 19.158], [11.244, 9.364, 20.378], [13.103, 7.526, 20.289], [11.238, 11.233, 21.556], [13.063, 13.118, 19.16], [11.23, 13.1, 20.368], [13.105, 11.242, 20.373], [5.989, 2.944, 16.151], [2.946, 1.518, 16.151], [-0.001, 0.001, 16.111], [4.565, 5.988, 16.151], [1.519, 4.563, 16.151], [2.25, 6.789, 16.15], [6.79, 5.262, 16.15], [3.753, 3.756, 16.18], [0.723, 2.252, 16.147], [5.26, 0.722, 16.146], [0.751, 2.253, 13.937], [5.257, 0.751, 13.937], [2.253, 6.759, 13.937], [6.759, 5.257, 13.937], [3.755, 3.755, 13.937], [4.506, 6.008, 13.957], [1.502, 4.506, 13.957], [6.008, 3.004, 13.957], [3.004, 1.502, 13.957], [0.0, 7.51, 13.957], [3.004, 1.502, 11.661], [0.0, 7.51, 11.661], [4.506, 6.008, 11.661], [1.502, 4.506, 11.661], [6.008, 3.004, 11.661], [6.759, 5.257, 11.686], [3.755, 3.755, 11.686], [0.751, 2.253, 11.686], [5.257, 0.751, 11.686], [2.253, 6.759, 11.686], [5.257, 0.751, 9.43], [2.253, 6.759, 9.43], [6.759, 5.257, 9.43], [3.755, 3.755, 9.43], [0.751, 2.253, 9.43], [1.502, 4.506, 9.4], [6.008, 3.004, 9.4], [3.004, 1.502, 9.4], [0.0, 7.51, 9.4], [4.506, 6.008, 9.4], [0.0, 0.0, 7.277], [4.506, 6.008, 7.277], [1.502, 4.506, 7.277], [6.008, 3.004, 7.277], [3.004, 1.502, 7.277], [3.755, 3.755, 7.126], [0.751, 2.253, 7.126], [5.257, 0.751, 7.126], [2.253, 6.759, 7.126], [6.759, 5.257, 7.126]]}}], "notes_on_the_results": {"notes": ["some of the sheet's atoms lie about a bond's length from the contact's, so mixed states may lie in its gap"]}, "run_times": ["starting structure from the learned potential PET-MAD, 2 runs (56 to 66 atoms): 37 s each on 16 vCPUs (AMD EPYC, Intel Xeon).", "r²SCAN+rVV10 relaxation in our DFT code, 2 runs (56 to 66 atoms): 291 to 474 s each on 16 vCPUs (Intel Xeon).", "r²SCAN+rVV10 single point in our DFT code, 2 runs (56 to 66 atoms): 99 to 150 s each on 16 vCPUs (AMD EPYC, Intel Xeon).", "r²SCAN+rVV10 single points on the whole and its two parts in our DFT code, 2 runs (56 to 66 atoms): 103 to 122 s each on 16 vCPUs (AMD EPYC, Intel Xeon)."]}